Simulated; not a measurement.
{"formula": "Sr2CoPtO6", "space_group": "P-1", "property": "band gap", "method": {"name": "HSE06, without phonons or spin–orbit coupling", "program": "dft", "known_error": "In our tests on 44 magnetic insulators of 3d metals, HSE06 missed the measured gap, mostly an edge of absorption, by 0.7 eV on average, and was usually too wide."}, "notes": ["Those differ slightly, which adds to the error of any difference between the runs, and can by itself fail a check.", "The least direct gap is taken within one spin.", "HSE06's band edges were sought on its k-mesh, at points where the ground state's bands lie at or near their edges, and where its own levels pointed to a narrower gap. So a place that symmetry doesn't fix is usually taken from those bands, and is only rough.", "HSE06 with spin–orbit coupling isn't set up here for magnets.", "Spin–orbit coupling, which is left out, may change this gap.", "Coordinates of k are in the reciprocal axes of the conventional cell.", "The remaining notes are on the crystal's structure and ground state.", "The magnetic orders were compared without spin–orbit coupling, which is strong on Pt, and can change which is lowest.", "r²SCAN+U can choose the wrong magnetic order, or give one to a crystal that really has none."], "caution": "Some of these results are doubtful; see the notes after them.", "structure": {"cell": {"a": 5.492, "b": 5.508, "c": 5.524, "alpha": 118.78, "beta": 91.59, "gamma": 118.53}, "sites": [["Sr", "2i", 0.2531, 0.505, 0.7538], ["Co", "1a", 0, 0, 0], ["Pt", "1f", 0.5, 0, 0.5], ["O", "2i", 0.1953, 0.9456, 0.6894], ["O", "2i", 0.2781, 0.0023, 0.2145], ["O", "2i", 0.2811, 0.5083, 0.2243]], "relaxed_in": "r²SCAN+U (U = 2.3 eV on Co)", "starting_structure": "a calculated one from the Alexandria database"}, "values": {"band_gap_eV": 0.4, "gap_type": "indirect", "valence_top_at": "zone-boundary point k = (0, 0.5, 0)", "conduction_bottom_at": "zone-boundary point k = (0.5, −0.5, 0)", "least_direct_gap_eV": 0.6, "least_direct_gap_at": "near k = (0.34, −0.35, 0.5)", "band_gap_with_spin_orbit_eV": null, "sizes_of_the_largest_moments_within_atomic_spheres_μB": {"Co": 3.02, "Pt": 0.45, "O": 0.21}}, "ground_state": {"method": "r²SCAN+U", "program": "dft", "energy_above_hull_meV_per_atom": 28, "band_gap_eV": 0.0, "band_gap_with_spin_orbit_eV": 0.0, "magnetic_order": "ferromagnetic", "kind_of_order_is_decided_in_this_method": false}, "notes_on_the_results": {"notes": ["Both edges belong to the minority spin.", "HSE06 can hold up moments and open a false gap in a compound of a 4d or 5d metal that is really a metal, as many ruthenates and molybdates are.", "The remaining notes are on the crystal's structure and ground state.", "The magnetic order is undecided, since the lowest states are too close to rank with confidence.", "The crystal comes out as a metal with its U, which suits insulators: a U favours moments, and an order of charges or orbitals that would open a gap can be missed."]}, "run_times": {"this_property": ["HSE06 single point with band energies, 5 runs (10 atoms, 5×5×5 k-mesh, spin-polarised): from 67 s to 93 s (both of those: bands at 15 k-points) on 16 vCPUs (AMD EPYC), summing to 7.1 min.", "PBEsol+U single point, 6 runs (10 atoms, 3×3×3 k-mesh, spin-polarised): 8 to 9 s each on 4 vCPUs (AMD EPYC), summing to 51 s.", "PBEsol+U search for the lowest filling of the orbitals (10 atoms, 3×3×3 k-mesh, spin-polarised, light settings): 78 s on 4 vCPUs (AMD EPYC).", "HSE06 single point with band energies (10 atoms, 5×5×5 k-mesh, bands at 19 k-points, spin-polarised): 12 min on 16 vCPUs (AMD EPYC).", "Together these used 5.2 vCPU-hours."]}}